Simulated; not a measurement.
{"formula": "TlAuI6", "space_group": "P-1", "property": "Mössbauer parameters", "of": {"nucleus": "197Au"}, "method": {"name": "r²SCAN+rVV10", "program": "dft", "known_error": "Those of linear gold(I) were 11 to 38% too small, and those of square-planar gold(III) up to 1.9 mm/s off, most of all where the measured one is near zero."}, "notes": ["Spin–orbit coupling is left out, which can move the gradients at and beside Tl, Au and I. In our tests it moved some heavy elements' by next to nothing, and Bi's in Bi₂Se₃ by over half."], "caution": "The crystal's structure or ground state is in some doubt; see the notes after the results.", "structure": {"cell": {"a": 4.772, "b": 8.829, "c": 7.876, "alpha": 91.54, "beta": 105.73, "gamma": 92.76}, "sites": [["Tl", "1a", 0, 0, 0], ["Au", "1e", 0.5, 0.5, 0], ["I", "2i", 0.2139, 0.112, 0.5906], ["I", "2i", 0.2595, 0.6294, 0.2311], ["I", "2i", 0.4156, 0.7444, 0.8093]], "relaxed_in": "r²SCAN+rVV10", "starting_structure": "a guess, made by putting other elements into another crystal's structure, and relaxing or resizing it with learned potentials"}, "values": {"sites": {"Au": {"isomer_shift_mm_per_s": null, "quadrupole_splitting_mm_per_s": 1.04, "Vzz_1e21_V_per_m2": 9.53, "asymmetry": 0.43, "Vzz_axis": "at 89° to its shortest bond (to I)"}}}, "ground_state": {"method": "r²SCAN+rVV10", "program": "dft", "energy_above_hull_meV_per_atom": 14, "magnetic_order": "none"}, "notes_on_the_results": {"notes": ["The parameters are for atoms at rest. Velocities are for the γ ray of 77.3 keV. The splitting has the sign of eQVzz, for the ground level's tabulated quadrupole moment Q of +547 mb (Stone, IAEA, INDC(NDS)-0833, 2021).", "At Au the isomer shift comes out as +0.79 mm/s.", "By Löwdin's projections in the DFT code, Au's d orbitals hold 9.52 electrons, and dxy + dx²−y² − (dxz + dyz)/2 − dz² is −0.37, with z along the axis of Vzz. These counts move charge from anions to cations, so they compare only between sites with like neighbours, and to about 0.03 electron. A positive imbalance makes Vzz more positive, but uneven p orbitals, which aren't counted, often outweigh it.", "The isomer shift is against a source in Pt, from the density at the nucleus by a straight line that is fitted to the measured shifts of 12 sites. It misses those by nearly a fifth of their range, so the shift isn't given as a value.", "The remaining notes are on the crystal's structure and ground state.", "Learned potentials relaxed some other structures of this formula and put them higher, and DFT didn't calculate them, so one may still be lower.", "In our tests on compounds of Rh, Ir, Pd, Pt or Au with oxygen or a halogen, so narrow a gap in r²SCAN+rVV10 was typically 45 to 65% narrower than HSE06's, which may itself be too wide."]}, "run_times": {"this_property": ["r²SCAN+rVV10 single point with electric field gradients (8 atoms, 144 k-points): 38 s on 4 vCPUs (Intel Xeon).", "r²SCAN+rVV10 single point (8 atoms, 144 k-points): 34 s on 16 vCPUs (Intel Xeon).", "Together these used 12 vCPU-minutes."]}}